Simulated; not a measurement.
{"conductor": "WSi2 (C11b)", "space_group": "I4/mmm (139)", "shape": "a free-standing (101) film with both faces ending in Si that, as cut, lies 0.99 Å above the next layer, of W", "atoms_in_the_bare_cut's_repeat": "W10Si20", "nominal_thickness_nm_at_r²SCAN's_lattice": 2.97, "series": ["The (101) films of WSi2 (C11b) with both faces ending in Si that, as cut, lies 0.99 Å above the next layer, of W", "Conductors' bare films of about 3 nm in thickness"], "about": "The ballistic conductance counts the channels that are open along the current, with the atoms at rest. It's the most that this perfect periodic structure could pass, with ideal contacts, and isn't a resistivity: a real line conducts far less once it's longer than a mean free path, and roughness can scatter its surface's states most.", "method": "Plane-wave PAW DFT in VASP, in r²SCAN, PBEsol, RPBE and PBEsol+SOC, at 450 eV, with the datasets Si and W_sv, about 15 Å of vacuum and no dipole correction. The structure is r²SCAN's, and in PBEsol and RPBE it's scaled evenly to that method's own bulk volume, without being relaxed again. PBEsol+SOC adds spin–orbit coupling to PBEsol's converged potential, without further self-consistency. The self-consistent run, which gives the work function, has a Gaussian smearing of 0.06 eV, and k-points that span 60 Å or more. In its fixed potential we took the bands and their slopes at 777 k-points in r²SCAN, on a mesh that is 2 times as fine near the Fermi level. Our own script then continued each level linearly across its cell of that mesh, found the chemical potential at 300 K, and averaged the number of open channels over the electrons' energies. The bulk's values are calculated likewise, along the same direction. The nominal thickness is that of a layer that holds the conductor's atoms at the bulk's mean volume for an atom. The excess energy is at 0 K, over as much of the bulk crystal as its atoms make. 1 fΩ m² is 10⁻¹⁵ Ω m², and one quantum is 77.5 µS.", "structure_found_by": "It's a flat cut through the crystal. It keeps r²SCAN's bulk lattice along its plane, in the shortest repeat. PBEsol relaxed all its atoms, both as cut and from a shaken start with no symmetry. The shaken one ended no lower, to within 9 meV, so r²SCAN then relaxed the other. Longer repeats and other packings weren't searched, so it needn't be the lowest form, and a real film might reconstruct or break up. r²SCAN's relaxation has 0.1 eV of smearing, and k-points that span 40 Å or more. With those it also tried a start with parallel moments and one with mixed signs. No moment of 0.1 μB stayed that lowers the cell by 3 meV, so the final runs start with no spin.", "tests": "Our sums gave free electrons' exact conductance within 1% in one, two and three dimensions, but they can miscount at a node or a small gap, usually upwards, unless the mesh there is very fine. Several metals' bulk conductances are within about 1% of those that a second code, our DFT code, gave by another method, and CoSi's and CuAl2's within 3%. A finer mesh moved most tested bulks' by at most about 1%. In seven films, of Cu, Ru, Mo, NiAl, MoP, CoSi and NbAs, a cutoff of 600 eV, 5 Å more vacuum, denser k-points or a finer mesh for the bands moved r²SCAN's conductance by at most 1.1%, its excess energy by 0.4% and its work function by 0.03 eV (0.7%). ", "lab_check": "The conductance hasn't been checked against measurements. The work functions missed our check, on 24 clean faces of ten elements, in films of 1.5 nm or more, against Derry, Kern and Worth's recommended values (as arXiv:1902.07811 quotes them). On average r²SCAN's were 0.28 eV (5.9%) off, PBEsol's 0.20 eV (4.2%) and RPBE's 0.41 eV (8.7%), mostly too low, where our mark was 5%. Their changes between faces were 38 to 43% off, against a mark of 35%, though about 89% had the right sign.", "results": {"r²SCAN": {"ballistic_conductance_along": {"[010]": {"in_quanta_of_2e2_over_h_per_nm_of_width": 10.3, "per_area_of_the_cross_section_per_fOhm_m2": 0.269, "the_bulk's_per_fOhm_m2": 0.129, "over_the_bulk's": 2.09, "quanta_with_the_chemical_potential_shifted_by_eV": {"-0.2": 13.8, "-0.1": 11.8, "+0.1": 8.93, "+0.2": 7.65}, "conductivity_over_the_bulk's_if_all_states_had_one_lifetime": 1.3}, "[1-1-1]": {"in_quanta_of_2e2_over_h_per_nm_of_width": 9.36, "per_area_of_the_cross_section_per_fOhm_m2": 0.244, "the_bulk's_per_fOhm_m2": 0.152, "over_the_bulk's": 1.6, "quanta_with_the_chemical_potential_shifted_by_eV": {"-0.2": 9.61, "-0.1": 9.16, "+0.1": 8.44, "+0.2": 7.15}, "conductivity_over_the_bulk's_if_all_states_had_one_lifetime": 0.759}}, "density_of_states_at_the_chemical_potential_per_eV_and_atom_of_the_conductor": 0.239, "the_bulk's_density_of_states": 0.0638, "work_function_eV": 5.11, "excess_energy_eV_per_atom": 0.128, "excess_energy_per_nominal_surface_J_m2": 2.26}, "PBEsol": {"lengths_scaled_by": 0.9988, "ballistic_conductance_along": {"[010]": {"in_quanta_of_2e2_over_h_per_nm_of_width": 10.7, "per_area_of_the_cross_section_per_fOhm_m2": 0.279, "the_bulk's_per_fOhm_m2": 0.136, "over_the_bulk's": 2.06, "quanta_with_the_chemical_potential_shifted_by_eV": {"-0.2": 14.6, "-0.1": 12.2, "+0.1": 9.02, "+0.2": 7.83}, "conductivity_over_the_bulk's_if_all_states_had_one_lifetime": 1.27}, "[1-1-1]": {"in_quanta_of_2e2_over_h_per_nm_of_width": 9.51, "per_area_of_the_cross_section_per_fOhm_m2": 0.248, "the_bulk's_per_fOhm_m2": 0.168, "over_the_bulk's": 1.48, "quanta_with_the_chemical_potential_shifted_by_eV": {"-0.2": 10.0, "-0.1": 9.48, "+0.1": 8.31, "+0.2": 7.08}, "conductivity_over_the_bulk's_if_all_states_had_one_lifetime": 0.677}}, "density_of_states_at_the_chemical_potential_per_eV_and_atom_of_the_conductor": 0.263, "the_bulk's_density_of_states": 0.073, "work_function_eV": 5.1, "excess_energy_eV_per_atom": 0.136, "excess_energy_per_nominal_surface_J_m2": 2.42}, "RPBE": {"lengths_scaled_by": 1.0097, "ballistic_conductance_along": {"[010]": {"in_quanta_of_2e2_over_h_per_nm_of_width": 10.5, "per_area_of_the_cross_section_per_fOhm_m2": 0.27, "the_bulk's_per_fOhm_m2": 0.131, "over_the_bulk's": 2.06, "quanta_with_the_chemical_potential_shifted_by_eV": {"-0.2": 14.9, "-0.1": 12.2, "+0.1": 8.82, "+0.2": 7.51}, "conductivity_over_the_bulk's_if_all_states_had_one_lifetime": 1.27}, "[1-1-1]": {"in_quanta_of_2e2_over_h_per_nm_of_width": 9.29, "per_area_of_the_cross_section_per_fOhm_m2": 0.24, "the_bulk's_per_fOhm_m2": 0.159, "over_the_bulk's": 1.51, "quanta_with_the_chemical_potential_shifted_by_eV": {"-0.2": 10.3, "-0.1": 9.47, "+0.1": 8.15, "+0.2": 6.87}, "conductivity_over_the_bulk's_if_all_states_had_one_lifetime": 0.691}}, "density_of_states_at_the_chemical_potential_per_eV_and_atom_of_the_conductor": 0.273, "the_bulk's_density_of_states": 0.0739, "work_function_eV": 4.96, "excess_energy_eV_per_atom": 0.112, "excess_energy_per_nominal_surface_J_m2": 1.95}, "PBEsol+SOC": {"lengths_scaled_by": 0.9988, "ballistic_conductance_along": {"[010]": {"in_quanta_of_2e2_over_h_per_nm_of_width": 10.3, "per_area_of_the_cross_section_per_fOhm_m2": 0.27, "the_bulk's_per_fOhm_m2": 0.131, "over_the_bulk's": 2.06, "quanta_with_the_chemical_potential_shifted_by_eV": {"-0.2": 14.5, "-0.1": 12.3, "+0.1": 8.76, "+0.2": 7.6}, "conductivity_over_the_bulk's_if_all_states_had_one_lifetime": 1.29}, "[1-1-1]": {"in_quanta_of_2e2_over_h_per_nm_of_width": 8.97, "per_area_of_the_cross_section_per_fOhm_m2": 0.234, "the_bulk's_per_fOhm_m2": 0.164, "over_the_bulk's": 1.43, "quanta_with_the_chemical_potential_shifted_by_eV": {"-0.2": 10.0, "-0.1": 9.42, "+0.1": 8.12, "+0.2": 6.87}, "conductivity_over_the_bulk's_if_all_states_had_one_lifetime": 0.652}}, "density_of_states_at_the_chemical_potential_per_eV_and_atom_of_the_conductor": 0.252, "the_bulk's_density_of_states": 0.073}}, "agreement_on_the_conductance_per_area": {"[010]": {"range_across_methods_as_percent_of_their_mean": 4, "it_is": "above the bulk's in every method"}, "[1-1-1]": {"range_across_methods_as_percent_of_their_mean": 6, "it_is": "above the bulk's in every method"}}, "inside_the_film": {"about": "In r²SCAN. The shares of the conductance along [010] weigh each state by its projections on the atoms' spheres, which favour d orbitals.", "layers": 30, "spacings_of_the_top_layers_in_the_bulk_and_here_A": [[0.995, 0.963], [0.995, 0.863], [0.981, 1.016]], "percent_of_the_conductance_by_layer_from_the_top": [["Si", 2.7], ["W", 19.1], ["Si", 0.8], ["Si", 1.1], ["W", 10.8], ["Si", 0.7], ["Si", 0.5], ["W", 5.0], ["Si", 0.4], ["Si", 0.4], ["W", 3.8], ["Si", 0.3], ["Si", 0.3], ["W", 3.7], ["Si", 0.3], ["Si", 0.3], ["W", 3.7], ["Si", 0.3], ["Si", 0.3], ["W", 3.8], ["Si", 0.4], ["Si", 0.4], ["W", 5.0], ["Si", 0.5], ["Si", 0.7], ["W", 10.8], ["Si", 1.1], ["Si", 0.8], ["W", 19.1], ["Si", 2.7]], "surface_states": {"about": "States with over three quarters of their weight within 5 Å of the outermost atoms. We haven't tested which of them are topological.", "percent_of_the_conductance": 53, "percent_of_the_atoms_that_lie_there": 40}}, "structure_in_r²SCAN": {"repeat_A": [[3.2138, 0.0, 0.0], [1.6069, 4.2192, 0.0]], "currents'_directions": {"[010]": [1.0, 0.0, 0.0], "[1-1-1]": [0.356, 0.935, 0.0]}, "atoms_A": [["Si", 1.607, 4.258, 7.597], ["W", 3.214, 2.488, 8.56], ["Si", 3.214, 4.932, 9.423], ["Si", 1.607, 3.123, 10.439], ["W", 1.607, 5.536, 11.476], ["Si", 3.214, 3.731, 12.433], ["Si", 3.214, 6.128, 13.419], ["W", 1.607, 4.324, 14.433], ["Si", 3.214, 2.522, 15.41], ["Si", 3.214, 4.915, 16.393], ["W", 1.607, 3.112, 17.399], ["Si", 1.607, 5.529, 18.385], ["Si", 3.214, 3.699, 19.367], ["W", 3.214, 6.115, 20.367], ["Si", 1.607, 4.314, 21.359], ["Si", 0.0, 2.483, 22.341], ["W", 3.214, 4.901, 23.333], ["Si", 1.607, 3.099, 24.333], ["Si", 1.607, 5.487, 25.315], ["W", 3.214, 3.685, 26.301], ["Si", 3.214, 6.101, 27.307], ["Si", 1.607, 4.275, 28.29], ["W", 0.0, 2.473, 29.267], ["Si", 3.214, 4.889, 30.281], ["Si", 1.607, 3.066, 31.267], ["W", 1.607, 5.481, 32.224], ["Si", 3.214, 3.674, 33.261], ["Si", 3.214, 6.085, 34.277], ["W", 1.607, 4.309, 35.14], ["Si", 0.0, 2.54, 36.103]]}, "run_times": ["r²SCAN relaxation of a bulk crystal, in VASP, 2 runs (3 atoms): 59 to 133 s each on 16 vCPUs (AMD EPYC, Intel Xeon).", "r²SCAN bands of a bulk crystal, in VASP (3 atoms): 1,541 s on 32 vCPUs (Intel Xeon).", "PBEsol relaxation of a bulk crystal, in VASP, 2 runs (3 atoms): 16 to 63 s each on 16 vCPUs (AMD EPYC, Intel Xeon).", "PBEsol bands of a bulk crystal, in VASP (3 atoms): 377 s on 32 vCPUs (Intel Xeon).", "RPBE relaxation of a bulk crystal, in VASP, 2 runs (3 atoms): 25 to 100 s each on 16 vCPUs (AMD EPYC, Intel Xeon).", "RPBE bands of a bulk crystal, in VASP (3 atoms): 729 s on 32 vCPUs (AMD EPYC).", "PBEsol bands with spin–orbit coupling of a bulk crystal, in VASP (3 atoms): 2,118 s on 32 vCPUs (Intel Xeon).", "PBEsol relaxation of a film, in VASP, 2 runs (30 atoms): 1,860 to 3,346 s each on 32 vCPUs (AMD EPYC).", "r²SCAN relaxation of a film, in VASP (30 atoms): 2,535 s on 32 vCPUs (AMD EPYC).", "r²SCAN single point of a film, in VASP, 2 runs (30 atoms): 2,264 to 2,387 s each on 32 vCPUs (AMD EPYC).", "r²SCAN bands of a film, in VASP (30 atoms): 13,530 s on 32 vCPUs (AMD EPYC).", "r²SCAN single point of a bulk crystal, in VASP (3 atoms): 385 s on 16 vCPUs (Intel Xeon).", "PBEsol bands of a film, in VASP (30 atoms): 8,386 s on 32 vCPUs (AMD EPYC).", "PBEsol single point of a bulk crystal, in VASP (3 atoms): 170 s on 16 vCPUs (Intel Xeon).", "RPBE bands of a film, in VASP (30 atoms): 11,208 s on 32 vCPUs (AMD EPYC).", "RPBE single point of a bulk crystal, in VASP (3 atoms): 290 s on 16 vCPUs (AMD EPYC).", "PBEsol bands with spin–orbit coupling of a film, in VASP (30 atoms): 13,514 s on 32 vCPUs (AMD EPYC)."]}